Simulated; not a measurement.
{"formula": "Ta3C2P", "space_group": "P6_3/mmc", "property": "optical response and colour of a metal", "method": {"name": "r²SCAN", "program": "dft", "known_error": "In our tests on 21 metals, its reflectance near 633 nm missed the measured one by 4 percentage points in the median, but by 19 to 28 in copper, TiN and AuAl₂, and in an earlier test by 38 in VN."}, "notes": ["The spectrum is that of independent particles, without local fields or spin–orbit coupling. The free electrons' damping isn't calculated, but taken as 0.1 eV. The transitions between bands are smeared by 0.1 eV, and their lifetimes, which would smooth peaks and dips, are left out.", "A reflectance is a flat surface's at normal incidence, and the colour is that of its mirror reflection in daylight. They and ε are means over polarisations. The film is free-standing and has that mean ε, and the sunlight is AM1.5G. The sphere is far smaller than the wavelength, and a value for a range is a mean over photon energy.", "The lowest plasmon is taken as the first energy at which ε₁ rises through zero with an ε₂ under 2, or under 5 if that zero is sharp. The strongest peak of energy loss can lie far higher. Over 8 eV ε₁ often grazes zero, so the plasmon can be many eV wide, and another zero could have counted. Its energy hasn't been tested against measurement."], "values": {"unscreened_plasma_energy_of_free_electrons_eV": 4.1, "least_unscreened_plasma_energy_over_polarisations_eV": 3.57, "polarisation_of_plasmon_and_onset": "along c", "lowest_plasmon_eV": 22.64, "interband_onset_eV": null, "reflectance_percent": {"450 nm": 58, "550 nm": 66, "633 nm": 68, "650 nm": 68}, "permittivity_at_633_nm": {"ε1": -9.1, "ε2": 32}, "interband_ε2": {"0.5 eV": 90, "0.75 eV": 62, "1 eV": 49, "1.25 eV": 41, "1.5 eV": 41, "2 eV": 30, "3 eV": 13, "5 eV": 8.9}, "plasmonic_quality_−ε1/ε2_at_633_nm": 0.29, "colour_CIELAB": {"L*": 85, "a*": 0, "b*": 6, "C*": 7}, "sunlight_absorbed_by_an_opaque_piece_percent": 35, "daylight_through_a_10_nm_film_percent": 17, "width_of_hyperbolic_range_eV": 0.0, "absorption_of_a_small_sphere_in_water_um2_per_um3": {"400 to 700 nm": 14, "700 to 1350 nm": 3.2}, "mean_interband_ε2_from_800_to_2500_nm": 53}, "structure": {"cell": {"a": 3.2, "c": 16.989}, "sites": [["Ta", "2a", 0, 0, 0], ["Ta", "4f", "1/3", "2/3", 0.1482], ["C", "4f", "1/3", "2/3", 0.5747], ["P", "2b", 0, 0, 0.25]], "relaxed_in": "r²SCAN", "starting_structure": "a calculated one from the Open Quantum Materials Database"}, "ground_state": {"method": "r²SCAN", "program": "dft", "energy_above_hull_meV_per_atom": 57, "magnetic_order": "none"}, "notes_on_the_results": {"notes": ["The free electrons' plasma energy is 4.10 eV (3.6 across c and 5.0 along c). The plasmon is given for light polarised along c, where the crystal conducts best. That polarisation's ε₁ first rises through zero at 3.79 eV, but with an ε₂ of 8.2 that is too damped to count as a plasmon. The lowest zero that is sharp, or has little loss, is the plasmon at 22.64 eV.", "For light polarised along c, the ε₂ of the transitions between bands is already over 1 at 0.3 eV, the lowest energy that is looked at, so no onset is given. A clear window, in which it stays under 1 just above the plasmon, is looked for only where the plasmon lies under 5 eV.", "At 633 nm, depending on the polarisation, it reflects 65% across c and 74% along c, a contrast of 9 points.", "The absorption of a small sphere of it in water has no strong, clear peak between 0.5 and 5 eV, but rises to 45 μm² per μm³ by 5 eV. The sphere's plasmon needs ε₁ near −3.5 and a small ε₂.", "From 0.52 eV to 1.73 eV, ε₁ is negative for one polarisation and positive for another, and that is the widest of several such stretches. But to count as hyperbolic it has to be larger in size than ε₂ in both, and no such range is 0.05 eV wide. Within that stretch it comes nearest at 1.54 eV, where ε is 6.2 + 39i across c and −7.4 + 47i along c."]}, "run_times": {"this_property": ["r²SCAN single point with independent-particle optics (12 atoms, 588 k-points, 133 bands, k·p interpolation between the k-points): 71 s on 4 vCPUs (AMD EPYC)."]}}